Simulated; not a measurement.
{"formula": "Ba3Ta2Se9", "space_group": "P2_1/c", "property": "each d shell's own U and V, and the gap and moments with them", "method": {"name": "linear response for U and V, starting from the crystal as relaxed in r²SCAN+rVV10", "program": "dft", "settings": {"element": "Ta"}, "run_in": "PBEsol+U+V", "as_run": ["The DFT code calculated U and V by linear response in PBEsol, without spin and with no atom moved, and repeated that until they were self-consistent."], "by_quantity": ["band gap: PBEsol with its own U and V"], "in_general": "U, the repulsion within a d shell, and V, that with the ligands' p shells, come from their occupations' response to shifted levels, self-consistently in PBEsol, on the ground state's structure and magnetic order. A U belongs to its functional and orbitals, here the 2+ ions'. Gaps missed measured ones by 0.7 eV on average. A 3d oxide's valence top can be falsely O p, as in LiCoO₂. The DFT code calculates the states, their responses and each U and V. Our own scripts take means, gaps and orbitals' shares from its outputs, and the middle of any V that it gives only as a range.", "caveats": ["U and V are calculated, but the orbitals on which they act were chosen here partly for giving gaps nearer to some measured ones, perhaps including this crystal's."]}, "notes": ["The DFT code calculated U and V by linear response in PBEsol, without spin and with no atom moved, and repeated that until they were self-consistent."], "structure": {"cell": {"a": 7.366, "b": 12.394, "c": 17.605, "beta": 97.38}, "sites": [["Ba", "4e", 0.2381, 0.0871, 0.0848], ["Ba", "4e", 0.2475, 0.0638, 0.4175], ["Ba", "4e", 0.2505, 0.7477, 0.7472], ["Ta", "4e", 0.2163, 0.0624, 0.8508], ["Ta", "4e", 0.2757, 0.0682, 0.6527], ["Se", "4e", -0.0006, 0.0232, 0.2501], ["Se", "4e", 0.0073, 0.652, 0.5808], ["Se", "4e", 0.0084, 0.1932, 0.6175], ["Se", "4e", 0.195, 0.5841, 0.0703], ["Se", "4e", 0.2467, 0.2304, 0.7553], ["Se", "4e", 0.3185, 0.5787, 0.4385], ["Se", "4e", 0.4624, 0.21, 0.8798], ["Se", "4e", 0.4954, 0.5136, 0.2566], ["Se", "4e", 0.4897, 0.1611, 0.5816]], "relaxed_in": "r²SCAN+rVV10", "starting_structure": "a measured one from the Crystallography Open Database"}, "values": {"mean_U_by_linear_response_in_eV": 2.88, "mean_V_to_the_ligands_by_linear_response_in_eV": 0.33, "band_gap_by_PBEsol+U+V_in_eV": 1.55, "largest_moment_of_an_atom_by_PBEsol+U+V_in_μB": 0, "d_share_of_the_valence-band_top_by_PBEsol+U+V_in_%": 2}, "notes_on_the_results": {"notes": ["U: Ta1 2.89 and Ta2 2.87 eV. V: Ta–Se 0.46 eV at 2.39 Å and 0.14 eV at 3.03 Å, with 0.16 to 0.44 eV at lengths between.", "Raising the d levels of one Ta atom drives electrons out of its shell at 0.744 per eV with the potential held, and at 0.238 once the other electrons have responded, on average over the Ta atoms. U is roughly the difference of those two rates' reciprocals.", "Occupations of the natural d orbitals, out of 1: Ta1, 3.33 electrons, 0.42, 0.41, 0.33, 0.27, 0.24 of each spin; Ta2, 3.32 electrons, 0.42, 0.41, 0.32, 0.25 × 2 of each spin.", "Band gap: U and V give 1.55 eV, the same U alone gives 1.41 eV, and plain PBEsol gives 1.20 eV.", "Within 0.3 eV of the k-mesh's band edges, the valence band is 95% Se p, and the conduction band 43% Ta d, 40% Se p and 17% other orbitals. Here d is counted on the 2+ ions' orbitals, and the other orbitals are all the rest, such as s bands and the other cations' empty shells."]}, "run_times": {"this_calculation": ["PBEsol+U+V self-consistent Hubbard parameters by DFPT with ground states and bands (56 atoms, 2 k-points, 2-point q-mesh): 42 min on 60 vCPUs (AMD EPYC)."]}}